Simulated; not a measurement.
{"formula": "Ti5VCo6", "space_group": "Immm", "property": "Bader charges", "method": {"name": "r²SCAN, with Bader's analysis of the density", "program": "our DFT code", "known_error": "In our tests on over 100 crystals, our DFT code's and VASP's mean charges of an element differed by 0.01 e in the median, and by about 0.3 e at most, in perchlorates, where our DFT code's match a calculation with all the electrons."}, "notes": ["A Bader charge is not an oxidation state: in a salt it's usually smaller, and in an alloy it also counts how the atoms share the space.", "Our own script averages the atoms' charges, and gives any maximum of the density on a bond between two like atoms of a non-metal or metalloid to those atoms.", "Electrons between the atoms, as in an electride, count as an atom's unless the density has a maximum there.", "The remaining notes are on the crystal's structure and ground state.", "r²SCAN can give a metal moments that are too large, or that the real one lacks, and can choose the wrong order."], "structure": {"cell": {"a": 4.2, "b": 5.96, "c": 12.58}, "sites": [["Ti", "2a", 0, 0, 0], ["Ti", "4i", 0, 0, 0.3399], ["Ti", "4j", 0.5, 0, 0.1683], ["V", "2d", 0.5, 0, 0.5], ["Co", "4h", 0, 0.2572, 0.5], ["Co", "8l", 0, 0.2471, 0.168]], "relaxed_in": "r²SCAN", "starting_structure": "a calculated one from the Alexandria database"}, "values": {"mean_charges_e": {"Ti": 1.33, "V": 0.78, "Co": -1.24}, "mean_basin_volumes_Å3": {"Ti": 9.7, "V": 11.3, "Co": 16.2}}, "ground_state": {"method": "r²SCAN", "program": "our DFT code", "energy_above_hull_meV_per_atom": 0, "magnetic_order": "ferromagnetic"}, "run_times": {"this_property": ["Our DFT code, r²SCAN single point with Bader charges (12 atoms, 540 k-points, spin-polarised): 58 s on 16 vCPUs (AMD EPYC)."]}}